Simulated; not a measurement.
{"formula": "BaPd4As2", "space_group": "Cmmm", "property": "orbital make-up of the electronic states", "method": {"name": "r²SCAN, with Löwdin's projections of the states", "program": "our DFT code", "known_error": "In our tests on 61 crystals, our DFT code and VASP agreed within 0.05 eV on a centre and 1 point on a share nine times in ten, but another choice of orbitals often changes a share by 10 to 60% of itself, and typically moves a centre by 0.1 eV, or by 0.3 for an early metal's d and 0.7 for a metal's p."}, "notes": ["Our DFT code projects the states on free atoms' orbitals, made orthogonal by Löwdin's method, and our own script averages over energy, so counts and shares are approximate.", "A shell's centre is the mean energy of the middle 80% of its filled states, over all its element's atoms, and its marks are the means around their 10% and 90% points. Its count includes its share of the bonds, so a formally empty shell has one too.", "Energies are from the Fermi level, and states are counted down to −12 eV, or −17 for Ba 5p, As 4s and As 4p. A shell may have gaps between its marks, so its centre is a mean and needn't be a level. Weight in a distant band can pull a mark far out, and the centre too.", "Densities of states are of both spins, and are converged to about 5%, except beside narrow peaks and in dips. Those at the Fermi level are averaged over about 0.1 eV, so beside a steep edge they take in its tail.", "The rest of the states lies in shells that aren't named, such as most elements' outer s, or in no orbital, as between the atoms. Most metals' empty p shells aren't projected on, so their neighbours' counts and shares take in part of that weight.", "The empty d shell of Ba is projected on for the shares, and not for the counts.", "The d shell of Ba is wide enough to take in part of the neighbours' states, so its weight at the Fermi level can be too high.", "These states are calculated without spin–orbit coupling, which would split Ba 5p."], "structure": {"cell": {"a": 4.483, "b": 14.028, "c": 4.517}, "sites": [["Ba", "2a", 0, 0, 0], ["Pd", "4i", 0, 0.311, 0], ["Pd", "4j", 0, 0.1896, 0.5], ["As", "4j", 0, 0.3816, 0.5]], "relaxed_in": "r²SCAN", "starting_structure": "a calculated one from the Alexandria database"}, "values": {"filled_shells": {"Ba 5p": {"electrons_per_atom": 6.0, "centre_eV": -13.58, "lower_mark_eV": -13.8, "upper_mark_eV": -12.8}, "Pd 4d": {"electrons_per_atom": 9.3, "centre_eV": -2.84, "lower_mark_eV": -4.8, "upper_mark_eV": -1.2}, "As 4s": {"electrons_per_atom": 1.7, "centre_eV": -11.45, "lower_mark_eV": -12.4, "upper_mark_eV": -5.8}, "As 4p": {"electrons_per_atom": 3.8, "centre_eV": -3.67, "lower_mark_eV": -5.7, "upper_mark_eV": -0.6}}, "states_at_the_fermi_level_per_eV_per_atom": 0.52, "mean_states_per_eV_per_atom_in_ranges_from_the_fermi_level": {"−1.5 to 0 eV": 0.8, "−0.3 to 0 eV": 0.58, "0 to 0.3 eV": 0.46, "0 to 1.5 eV": 0.38}, "shares_at_the_fermi_level_percent": {"Pd 4d": 43, "As 4p": 35, "Ba 5d": 10, "As 4s": 2, "the rest": 11}, "states_at_the_fermi_level_per_eV_per_atom_of_its_element": {"Ba 5d": 0.35, "Pd 4d": 0.39, "As 4s": 0.039, "As 4p": 0.64}}, "ground_state": {"method": "r²SCAN", "program": "our DFT code", "energy_above_hull_meV_per_atom": 37, "magnetic_order": "none"}, "notes_on_the_results": {"notes": ["Within 1.5 eV of the Fermi level the density of states, per eV and atom and averaged over about 0.1 eV, is highest (1.75) at the lower end of that range. Within 1.5 eV of the Fermi level it is lowest (0.30) at the upper end of that range."]}, "run_times": {"this_property": ["Our DFT code, r²SCAN single point with density of states, 2 runs (7 atoms, 8×8×8 k-mesh, 15×15×15 k-mesh for the density of states): 20 to 23 s each on 16 vCPUs (AMD EPYC).", "Of these, the runs added for the analysis of the shells (methods run: r²SCAN) used 6.1 vCPU-minutes.", "Of these, the runs added for the analysis of the Fermi level (methods run: r²SCAN) used 5.3 vCPU-minutes.", "A calculation may also rest on runs that weren't added for it."]}}